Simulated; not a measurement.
{"formula": "LaYCuGa", "space_group": "F-43m", "property": "relaxed structure and formation energy", "method": {"name": "r²SCAN", "program": "dft", "known_error": "On alloys and other crystals with few anions or none in our tests, it missed measured formation enthalpies by 0.05 eV per atom and volumes by 1.5% on average. Its competing phases and elements may have used any of our builds. Put on one zero, their energies agreed within 0.13 meV per atom in nine of ten, but about one magnetic run in fifty ended in another state."}, "notes": ["A learned potential took the relaxation's first steps, and DFT finished it. No distortion of lower symmetry was looked for, except any that an order of spins or orbitals brings, so the crystal may be unstable against one.", "The hull is built from a list of measured and predicted phases of these elements, in the same method. Most of those were relaxed by a learned potential and then loosely by DFT, which in a few left the potential's cell as it was.", "In our tests the cohesive energies of 22 transition metals missed by 0.4 eV per atom on average, and a compound carries its elements' errors in proportion.", "The states at the Fermi level are averaged over about 0.1 eV.", "The formation energy is relative to double hcp La, hcp Y (ferromagnetic in r²SCAN, unlike the real metal; the moments lower that metal by about 40 meV per Y atom), fcc Cu and α-Ga.", "Our list of phases has no other structure of this formula, so none was compared."], "structure": {"cell": {"a": 7.274}, "sites": [["La", "4a", 0, 0, 0], ["Y", "4b", 0.5, 0.5, 0.5], ["Cu", "4c", 0.25, 0.25, 0.25], ["Ga", "4d", 0.75, 0.75, 0.75]], "relaxed_in": "r²SCAN", "before_relaxation": {"source": "a calculated one from the Alexandria database", "space_group": "F-43m", "cell": {"a": 7.294}, "sites": [["La", "4a", 0, 0, 0], ["Y", "4b", 0.5, 0.5, 0.5], ["Cu", "4c", 0.25, 0.25, 0.25], ["Ga", "4d", 0.75, 0.75, 0.75]]}}, "values": {"formation_energy_eV_per_atom": -0.389, "energy_above_hull_meV_per_atom": 86, "cohesive_energy_eV_per_atom": 4.09, "band_gap_eV": 0.0, "states_at_fermi_level_per_eV_per_atom": 0.68, "unenhanced_sommerfeld_coefficient_mJ_per_K2_per_mol_of_atoms": 1.59, "density_g_per_cm3": 6.23, "volume_Å3_per_atom": 24.06, "magnetic_order": "none", "dimensions_of_bonding": 3, "is_polar": false, "nearest_neighbours_Å": {"La–Cu": 3.15, "Y–Cu": 3.15, "Y–Ga": 3.15}, "neighbours": {"La": "4 Cu at 3.15 Å, 4 Ga at 3.15 Å and 6 Y at 3.64 Å", "Y": "4 Cu at 3.15 Å, 4 Ga at 3.15 Å and 6 La at 3.64 Å", "Cu": "4 La at 3.15 Å and 4 Y at 3.15 Å", "Ga": "4 Y at 3.15 Å and 4 La at 3.15 Å"}, "shortest_distances_of_other_pairs_Å": {"Cu–Ga": 3.64}, "lowest_mixture_of_other_formulas": [{"formula": "YCu2", "space_group": "Imma", "share_of_atoms": 0.321, "formation_energy_eV_per_atom": -0.244, "structure_is_from": "the Materials Project"}, {"formula": "La2Y3Ga4", "space_group": "P2_1/c", "share_of_atoms": 0.321, "formation_energy_eV_per_atom": -0.686, "structure_is_from": "Alexandria"}, {"formula": "La5Ga3", "space_group": "P4/ncc", "share_of_atoms": 0.286, "formation_energy_eV_per_atom": -0.557, "structure_is_from": "the Materials Project"}, {"formula": "YCu", "space_group": "Pnma", "share_of_atoms": 0.071, "formation_energy_eV_per_atom": -0.242, "structure_is_from": "the Materials Project"}], "energy_above_that_mixture_meV_per_atom": 86}, "notes_on_the_results": {"notes": ["No lower state came from starting with parallel or opposed spins. The first, coarse run had moments, which died in the relaxation."]}, "run_times": {"relaxation_and_ground_state": ["The learned potential PET-MAD, first guess at the structure, which DFT may not use (4 atoms): 9 s on 4 vCPUs (Intel Xeon).", "r²SCAN single point, 9 runs: from 5 s (4 atoms, 7×7×7 k-mesh, light settings) to 24 s (8 atoms, 216 k-points, spin-polarised, light settings) on 4 vCPUs (AMD EPYC), summing to 93 s.", "r²SCAN relaxation, 3 runs (4 atoms): from 12 s (432 k-points, spin-polarised, 4 steps) to 17 s (13×13×13 k-mesh, 3 steps) on 4 vCPUs (AMD EPYC), summing to 41 s.", "r²SCAN single point with band energies (4 atoms, 8×8×8 k-mesh, bands at 96 k-points): 12 s on 4 vCPUs (AMD EPYC).", "Together these used 10 vCPU-minutes."]}}